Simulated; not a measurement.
{"formula": "Rb4CaZn3F12", "space_group": "Im-3m", "property": "relaxed structure and formation energy", "method": {"name": "r²SCAN", "program": "dft", "known_error": "On oxides and halides in our tests, it missed measured formation enthalpies by 0.07 eV per atom and volumes by 1% on average. Its competing phases and elements may have used any of our builds. Put on one zero, their energies agreed within 0.13 meV per atom in nine of ten, but about one magnetic run in fifty ended in another state."}, "notes": ["A learned potential took the relaxation's first steps, and DFT finished it. No distortion of lower symmetry was looked for, except any that an order of spins or orbitals brings, so the crystal may be unstable against one.", "The hull is built from a list of measured and predicted phases of these elements, in the same method. Most of those were relaxed by a learned potential and then loosely by DFT, which in a few left the potential's cell as it was.", "A label such as F1 counts that element's sites, in the structure's order.", "The formation energy is relative to bcc Rb, fcc Ca, hcp Zn and F₂ molecules.", "Our list of phases has no other structure of this formula, so none was compared.", "The gap of a halide in r²SCAN is typically 25 to 35% too narrow, by our tests."], "caution": "Some of these results are doubtful; see the notes after them.", "values": {"formation_energy_eV_per_atom": -3.043, "energy_above_hull_meV_per_atom": 4, "cohesive_energy_eV_per_atom": 4.05, "band_gap_eV": 5.33, "density_g_per_cm3": 4.55, "volume_Å3_per_atom": 14.71, "magnetic_order": "none", "dimensions_of_bonding": 3, "is_polar": false, "nearest_neighbours_Å": {"Zn–F": 1.98, "Ca–F": 2.21, "Rb–F": 2.96}, "neighbours": {"Rb": "12 F (6 at 2.96 and 6 at 2.97 Å) [RbF₁₂ cuboctahedron]", "Ca": "6 F at 2.21 Å [CaF₆ octahedron]", "Zn": "6 F (2 at 1.98 and 4 at 2.10 Å) [ZnF₆ octahedron]", "F1": "2 Zn at 2.10 Å (180° apart) and 4 Rb at 2.96 Å", "F2": "1 Zn at 1.98 Å, 1 Ca at 2.21 Å and 4 Rb at 2.97 Å"}, "shortest_distances_of_other_pairs_Å": {"Rb–Ca": 3.63, "Rb–Zn": 3.63}, "lowest_mixture_of_other_formulas": [{"formula": "Rb2CaZnF6", "space_group": "Fm-3m", "share_of_atoms": 0.5, "formation_energy_eV_per_atom": -3.278, "structure_is_from": "Alexandria"}, {"formula": "RbZnF3", "space_group": "Pm-3m", "share_of_atoms": 0.5, "formation_energy_eV_per_atom": -2.817, "structure_is_by_analogy": true}], "energy_above_that_mixture_meV_per_atom": 4}, "structure": {"cell": {"a": 8.38}, "sites": [["Rb", "8c", 0.25, 0.25, 0.25], ["Ca", "2a", 0, 0, 0], ["Zn", "6b", 0, 0.5, 0.5], ["F", "12d", 0.25, 0, 0.5], ["F", "12e", 0.2635, 0, 0]], "relaxed_in": "r²SCAN", "before_relaxation": {"source": "a calculated one from the Alexandria database", "space_group": "Im-3m", "cell": {"a": 8.535}, "sites": [["Rb", "8c", 0.25, 0.25, 0.25], ["Ca", "2a", 0, 0, 0], ["Zn", "6b", 0, 0.5, 0.5], ["F", "12d", 0.25, 0, 0.5], ["F", "12e", 0.2625, 0, 0]]}}, "notes_on_the_results": {"notes": ["Through its 6 F, Ca shares corners with 6 Zn. Through its 6 F, Zn shares corners with 2 Ca and 4 Zn (Zn–F–Zn 180°). That count leaves out Rb.", "No moments survive from a start with parallel spins.", "Whether the band gap is direct is left open, since the calculated cell is nearly 4 copies of a smaller one, whose bands it folds together."]}, "run_times": {"relaxation_and_ground_state": ["The learned potential PET-MAD, first guess at the structure, which DFT may not use (20 atoms): 10 s on 4 vCPUs (AMD EPYC).", "r²SCAN single point, 2 runs (20 atoms): 10 s (32 k-points, spin-polarised) and 11 s (5×5×5 k-mesh) on 4 vCPUs (Intel Xeon).", "r²SCAN relaxation (20 atoms, 32 k-points, 4 steps): 15 s on 4 vCPUs (Intel Xeon).", "r²SCAN single point with band energies, 2 runs (20 atoms, 32 k-points): 10 s (bands at 2 k-points) and 25 s (bands at 19 k-points) on 4 vCPUs (Intel Xeon).", "Together these used 5.4 vCPU-minutes."]}}